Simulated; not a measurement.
{"formula": "Pd4AuGa", "space_group": "Cmmm", "property": "plasma frequency and Fermi velocity", "method": {"name": "r²SCAN", "program": "The DFT code and BoltzTraP2 26.3.1", "known_error": "In our tests on 28 metals, its plasma frequencies missed the measured ones by 13% in the median and were mostly too high, most of all in the magnets Fe and FeSn, at 1.7 and 2.6 times the measured."}, "notes": ["BoltzTraP2 interpolated the bands from 2529 irreducible k-points. The sums over the Fermi surface are at 300 K, without spin–orbit coupling. The plasma frequency is Drude's, unscreened. All electrons are taken to have one mean free path λ, which isn't calculated. Correlations that make electrons heavier are left out."], "values": {"plasma_frequency_eV": 4.95, "rms_fermi_velocity_1e5_m_per_s": 6.18, "resistivity_times_mean_free_path_1e-16_ohm_m2": 13.9, "lowest_plasma_frequency_eV": 3.68, "highest_plasma_frequency_eV": 5.8, "resistivity_times_mean_free_path_along_best_axis_1e-16_ohm_m2": 10.1, "resistivity_times_mean_free_path_along_worst_axis_1e-16_ohm_m2": 22.0}, "structure": {"cell": {"a": 4.153, "b": 10.654, "c": 4.133}, "sites": [["Pd", "4i", 0, 0.3378, 0], ["Pd", "4j", 0, 0.1625, 0.5], ["Au", "2a", 0, 0, 0], ["Ga", "2c", 0.5, 0, 0.5]], "relaxed_in": "r²SCAN", "starting_structure": "a calculated one from the Alexandria database"}, "ground_state": {"method": "r²SCAN", "program": "dft", "energy_above_hull_meV_per_atom": 66, "magnetic_order": "none"}, "notes_on_the_results": {"notes": ["The plasma frequency is 5.80 eV along a, 5.13 along b and 3.68 along c, with a root mean square of 4.95. On their own k-mesh, these sums have 0.37 states per eV and atom at the Fermi level.", "The resistivity times λ is 10.1 × 10⁻¹⁶ Ω m² along a, 14.0 along b and 22.0 along c, with a harmonic mean of 13.9."]}, "run_times": {"this_property": ["r²SCAN single point with band energies, 4 runs (6 atoms, 480 k-points): from 15 s (bands at 156 k-points) to 32 s (bands at 320 k-points) on 4 vCPUs (AMD EPYC), summing to 1.8 min.", "r²SCAN single point with band energies, 4 runs (6 atoms, 480 k-points): from 8 s (bands at 375 k-points) to 16 s (bands at 1,264 k-points) on 16 vCPUs (AMD EPYC), summing to 49 s.", "BoltzTraP2, band interpolation and Boltzmann transport, 4 runs (6 atoms): from 16 s (5 bands, 156 irreducible k-points) to 52 s (6 bands, 2,529 irreducible k-points) on 4 vCPUs (Intel Xeon), summing to 1.8 min.", "Together these used 27 vCPU-minutes."]}}